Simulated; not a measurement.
{"formula": "VZn5", "space_group": "Cmmm", "property": "magnetic moments under pressure", "method": {"name": "r²SCAN, from cells of slightly less and more volume with the shape and atoms relaxed, at 0 K", "program": "dft", "known_error": "In our tests of r²SCAN on three strongly magnetic metals, the net moment's fall with pressure was within 12% of the measured one in two of them, but three times too small in YFe₂, and in 29 crystals whose d ln m/d ln V was 1 or more, another meta-GGA found no magnetic order in half, and typically differed by a factor of two in the rest."}, "notes": ["The remaining notes are on the crystal's structure and ground state.", "r²SCAN can give a metal moments that are too large, or that the real one lacks, and can choose the wrong order."], "values": {"log_moment_slope_with_log_volume": 2.06, "hydrostatic_bulk_modulus_GPa": 99.9}, "structure": {"cell": {"a": 3.866, "b": 11.047, "c": 3.946}, "sites": [["V", "2a", 0, 0, 0], ["Zn", "2c", 0.5, 0, 0.5], ["Zn", "4i", 0, 0.3272, 0], ["Zn", "4j", 0, 0.1648, 0.5]], "relaxed_in": "r²SCAN", "starting_structure": "a calculated one from the Alexandria database"}, "ground_state": {"method": "r²SCAN", "program": "dft", "energy_above_hull_meV_per_atom": 24, "magnetic_order": "antiferromagnetic"}, "notes_on_the_results": {"notes": ["With 2% less and more volume (steps of 0.02 in ln V), and the shape and atoms relaxed, in the same magnetic order, the pressure changes by +2.10 and −1.90 GPa, which is a bulk modulus of 99.9 GPa. Each 1% of volume changes a by 0.31%, b by 0.35% and c by 0.34%.", "The integral of the spin density's size, which is 0.44 μB per atom, changes by −4.20% when squeezed and by +4.03% when stretched, so d ln m/d ln V is 2.06."]}, "run_times": {"this_property": ["r²SCAN relaxation in a fixed cell, 8 runs (12 atoms, 540 k-points, spin-polarised): from 15 s (1 step) to 25 s (3 steps) on 16 vCPUs (AMD EPYC), summing to 2.6 min."]}}